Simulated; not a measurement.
{"formula": "La2CuS4", "space_group": "P2_1/c", "property": "Seebeck coefficient against doping and temperature", "of": {"carriers": "holes"}, "method": {"name": "Boltzmann equation at a constant relaxation time, on HSE06's bands with spin–orbit coupling, as our own script fitted them to its levels and r²SCAN's", "program": "The DFT code and BoltzTraP2 26.3.1", "known_error": "In our only tests with gaps over 1 eV in r²SCAN, on three oxides and TiCoSb, whose gaps reach 2.2 eV, it fell short of all 14 measured coefficients, typically by a third."}, "notes": ["BoltzTraP2 interpolated the bands from 199 k-points that symmetry leaves distinct, and misses further points near the edges by about 2 meV.", "Each mass is that of one parabolic band with as many holes and the same conductivity or Seebeck coefficient.", "The values without an axis are for grains of all orientations side by side. In so low a symmetry the axes are the conductivity's principal ones, which are found anew at each doping and temperature.", "While one sign of carrier conducts, the coefficient depends on how the relaxation time changes with energy, and not on its length. The second set of values has scattering in proportion to the density of states, which in doped crystals missed measurements by more, nearly always falling short, and sometimes had the wrong sign.", "The highest power factor is sought among the dopings of 10¹⁷ to 10²¹ per cm³ that give the coefficient the carriers' own sign, and leave the Fermi level within 0.5 eV of the gap.", "Doping only moves the Fermi level in the static crystal's bands, which is crude at 10²¹ per cm³. Phonon drag and polarons are left out, and whether the crystal can be so doped or so heated isn't calculated.", "The remaining notes are on the crystal's structure and ground state.", "r²SCAN puts Cu's and Ag's filled d levels too high, so such a compound's gap is typically 0.6 to 1.1 eV too narrow, and can close."], "caution": "The crystal's structure or ground state is in some doubt; see the notes after the results.", "values": {"net_doping_per_cm3": [1e+18, 1e+19, 1e+20, 1e+21], "seebeck_coefficient_microvolt_per_K": {"300 K": [573, 375, 182, 24], "600 K": [640, 442, 245, 68], "900 K": [686, 487, 290, 107]}, "seebeck_coefficient_with_scattering_by_density_of_states_microvolt_per_K": {"300 K": [537, 341, 158, -19], "600 K": [607, 409, 212, 13], "900 K": [646, 447, 249, 51]}, "seebeck_coefficient_by_axis_microvolt_per_K": {"best conducting": {"300 K": [573, 375, 182, 17], "600 K": [637, 438, 241, 57], "900 K": [678, 479, 282, 93]}, "second": {"300 K": [577, 379, 185, 22], "600 K": [640, 442, 244, 61], "900 K": [682, 484, 286, 99]}, "third": {"300 K": [559, 362, 173, 85], "600 K": [671, 474, 283, 153], "900 K": [752, 554, 360, 189]}}, "conductivity_over_relaxation_time_1e18_per_ohm_m_s": {"300 K": [0.024, 0.24, 2.3, 14], "600 K": [0.019, 0.19, 1.8, 12], "900 K": [0.014, 0.14, 1.3, 9.2]}, "conductivity_over_relaxation_time_by_axis_1e18_per_ohm_m_s": {"best conducting": {"300 K": [0.04, 0.4, 3.9, 24], "600 K": [0.032, 0.32, 3.0, 19], "900 K": [0.022, 0.22, 2.1, 14]}, "second": {"300 K": [0.026, 0.26, 2.5, 16], "600 K": [0.021, 0.21, 2.0, 13], "900 K": [0.015, 0.15, 1.4, 9.9]}, "third": {"300 K": [0.0048, 0.047, 0.43, 3.2], "600 K": [0.0039, 0.039, 0.38, 3.5], "900 K": [0.0036, 0.036, 0.35, 3.4]}}, "fermi_level_below_the_valence_band_top_eV": {"300 K": [-0.11, -0.05, 0.02, 0.18], "600 K": [-0.28, -0.16, -0.03, 0.15], "900 K": [-0.47, -0.29, -0.11, 0.11]}, "conductivity_mass_in_electron_masses": {"300 K": [1.2, 1.2, 1.2, 2.0], "600 K": [1.5, 1.5, 1.6, 2.4], "900 K": [2.1, 2.1, 2.1, 3.1]}, "seebeck_mass_in_electron_masses": {"300 K": [1.9, 1.9, 1.8, 0.8], "600 K": [1.6, 1.6, 1.5, 1.2], "900 K": [1.5, 1.5, 1.5, 1.3]}, "highest_power_factor_over_relaxation_time_1e10_W_per_m_K2_s": {"300 K": 7.6, "600 K": 12, "900 K": 14}, "doping_at_that_power_factor_per_cm3": {"300 K": 1e+20, "600 K": 2e+20, "900 K": 3e+20}, "seebeck_coefficient_at_that_power_factor_microvolt_per_K": {"300 K": 167, "600 K": 181, "900 K": 188}, "gap_of_these_bands_eV": 2.49}, "structure": {"cell": {"a": 7.76, "b": 7.584, "c": 10.919, "beta": 104.66}, "sites": [["La", "4e", 0.0295, 0.1251, 0.3249], ["La", "4e", 0.4404, 0.2021, 0.139], ["Cu", "4e", 0.1776, 0.6163, 0.4959], ["S", "4e", 0.0539, 0.2123, 0.5867], ["S", "4e", 0.2527, 0.605, 0.707], ["S", "4e", 0.2903, 0.0675, 0.875], ["S", "4e", 0.3897, 0.5548, 0.0259]], "relaxed_in": "r²SCAN", "starting_structure": "a measured one from the Crystallography Open Database"}, "ground_state": {"method": "r²SCAN", "program": "dft", "energy_above_hull_meV_per_atom": 1, "magnetic_order": "none"}, "notes_on_the_results": {"notes": ["The bands are r²SCAN's, corrected by a fit to HSE06's own levels at 47 k-points. Near the edges the fit misses a point that is left out of it by about 10 meV, on average.", "The bands have a gap of 2.49 eV, against a gap of 1.82 eV in r²SCAN with spin–orbit coupling. HSE06 places f bands only roughly, so these results would be unreliable if the narrow f bands of La lay near a band edge, which this calculation doesn't tell.", "Within 0.3 eV of their top, the valence bands have maxima at a point near k = (0.25, 0, −0.11) (2 valleys) and at the zone-boundary point k = (0.5, 0.5, 0) (one valley, 0.26 eV lower). Here k is in the reciprocal axes of the conventional cell. Near the valence band's top the fit misses one of HSE06's own levels by 54 meV, so a valley there may be only the fit's, and the holes' masses and coefficients may be well off. Valleys with a barrier of under 15 meV between them count as one.", "The remaining notes are on the crystal's structure and ground state.", "Learned potentials relaxed some other structures of this formula and put them higher, and DFT didn't calculate them, so one may still be lower."]}, "run_times": {"this_property": ["r²SCAN+SOC single point with band energies, 8 runs (28 atoms, 18 k-points): from 31 s (bands at 5 k-points) to 1.9 min (bands at 45 k-points) on 16 vCPUs (AMD EPYC), summing to 11 min.", "Gaussian-process model of a hybrid's correction to the bands, 4 runs: 1 to 3 s each on 4 vCPUs (AMD EPYC), summing to 8 s.", "HSE06+SOC single point with band energies, 7 runs (28 atoms, 8 k-points, bands at 6 k-points, light settings): 3.3 to 4.4 min each on 32 vCPUs (AMD EPYC), summing to 26 min.", "BoltzTraP2, band interpolation and Boltzmann transport (28 atoms, 22 bands, 199 irreducible k-points): 5 s on 4 vCPUs (AMD EPYC).", "BoltzTraP2, band interpolation and search for valleys (28 atoms, 22 bands, 199 irreducible k-points): 3 s on 4 vCPUs (AMD EPYC).", "Together these used 17 vCPU-hours."]}}